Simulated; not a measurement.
{"formula": "Y2Ti3O9", "space_group": "Pnma", "property": "electronic permittivity and Born charges", "method": {"name": "HSE06 perturbation theory, with the ions held, on the structure from r²SCAN", "program": "dft", "known_error": "In our tests of HSE06 on 19 crystals without moments, the electronic permittivity was typically 2% from the measured one, and at worst 35% too low."}, "notes": ["The indices and the reflectance, at normal incidence, hold well below the gap and above the vibrations, and the polarisability is by Clausius and Mossotti's relation. A single permittivity is a mean over directions, and the single index and the reflectance follow from the mean electronic permittivity. The principal indices are listed lowest first, and the birefringence is their spread.", "Tensors have x along a and y in the plane of a and b, and a Born tensor is that of the atom at its site's listed position, with a row for each direction of the field. An element's sites are numbered in the structure's order.", "The remaining notes are on the crystal's structure and ground state.", "The gap in r²SCAN is typically 20 to 30% too narrow, by our tests."], "caution": "Some of these results are doubtful; see the notes after them.", "values": {"electronic_permittivity": 5.1, "refractive_index": 2.26, "principal_refractive_indices": [2.245, 2.258, 2.273], "birefringence": 0.028, "reflectance_below_the_gap": 0.149, "electronic_polarisability_Å3_per_formula_unit": 22.6, "electronic_permittivity_tensor": [[5.1, 0, 0], [0, 5.17, 0], [0, 0, 5.04]], "born_charges_e": [{"site": "Y1", "mean": 3.71, "tensor": [[3.52, 0, 0.26], [0, 3.79, 0], [0.25, 0, 3.84]]}, {"site": "Y2", "mean": 3.76, "tensor": [[3.83, 0, -0.23], [0, 3.62, 0], [-0.2, 0, 3.83]]}, {"site": "Ti1", "mean": 6.48, "tensor": [[5.77, 0.96, -0.47], [0.4, 6.94, -0.51], [0.5, 0.47, 6.74]]}, {"site": "Ti2", "mean": 6.42, "tensor": [[6.82, 0.55, 0.34], [0.32, 6.45, -0.56], [-0.47, 0.68, 5.99]]}, {"site": "O1", "mean": -2.88, "tensor": [[-2.0, 0, -0.32], [0, -4.14, 0], [-0.2, 0, -2.48]]}, {"site": "O2", "mean": -3.07, "tensor": [[-2.01, 0, 0.06], [0, -5.95, 0], [-0.08, 0, -1.24]]}, {"site": "O3", "mean": -3.05, "tensor": [[-1.36, 0, -0.17], [0, -5.3, 0], [0.02, 0, -2.49]]}, {"site": "O4", "mean": -2.98, "tensor": [[-3.58, 0.26, 1.5], [0.19, -2.1, 0.22], [1.36, 0.15, -3.27]]}, {"site": "O5", "mean": -2.95, "tensor": [[-3.59, -0.32, -1.23], [-0.26, -2.03, 0.16], [-1.1, 0.08, -3.23]]}, {"site": "O6", "mean": -2.97, "tensor": [[-3.52, -0.32, -1.74], [-0.07, -1.79, 0.59], [-2.0, 0.45, -3.59]]}]}, "structure": {"cell": {"a": 16.378, "b": 7.613, "c": 5.265}, "sites": [["Y", "4c", 0.0167, 0.25, 0.4902], ["Y", "4c", 0.1864, 0.25, 0.0166], ["Ti", "4a", 0, 0, 0], ["Ti", "8d", 0.1662, 0.5074, 0.5046], ["O", "4c", 0.1546, 0.25, 0.6036], ["O", "4c", 0.33, 0.25, 0.9377], ["O", "4c", 0.492, 0.25, 0.587], ["O", "8d", 0.062, 0.5307, 0.6861], ["O", "8d", 0.0958, 0.0664, 0.2081], ["O", "8d", 0.242, 0.534, 0.7724]], "relaxed_in": "r²SCAN", "starting_structure": "a calculated one from the Materials Project"}, "ground_state": {"method": "r²SCAN", "program": "dft", "energy_above_hull_meV_per_atom": 52, "magnetic_order": "none"}, "notes_on_the_results": {"notes": ["The structure's stability wasn't tested in HSE06. In r²SCAN a vibration at Γ is imaginary, at 109i cm⁻¹."]}, "run_times": {"this_property": ["HSE06 single point (56 atoms, 8 k-points): 48 s on 16 vCPUs (AMD EPYC).", "HSE06 DFPT permittivity and Born charges with their ground state (56 atoms, 8 k-points, further k-points of its own for the field's response): 6.1 min on 32 vCPUs (Intel Xeon).", "Together these used 3.5 vCPU-hours."]}}